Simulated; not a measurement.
{"formula": "MgInCrS4", "space_group": "Imma", "property": "orbital make-up of the electronic states", "method": {"name": "r²SCAN, with Löwdin's projections of the states", "program": "our DFT code", "known_error": "In our tests on 61 crystals, our DFT code and VASP agreed within 0.05 eV on a centre and 1 point on a share nine times in ten, but another choice of orbitals often changes a share by 10 to 60% of itself, and typically moves a centre by 0.1 eV, or by 0.3 for an early metal's d and 0.7 for a metal's p."}, "notes": ["Our DFT code projects the states on free atoms' orbitals, made orthogonal by Löwdin's method, and our own script averages over energy, so counts and shares are approximate.", "A shell's centre is the mean energy of the middle 80% of its filled states, over all its element's atoms, and its marks are the means around their 10% and 90% points. Its count includes its share of the bonds, so a formally empty shell has one too.", "Energies are from the valence-band top, and states are counted down to −17 eV. A shell may have gaps between its marks, so its centre is a mean and needn't be a level. Weight in a distant band can pull a mark far out, and the centre too.", "The shares of the highest filled and the lowest empty state are means over any states that are degenerate with them. Those within 0.3 eV can differ, since a flatter band nearby can outweigh that state.", "The rest of the states lies in shells that aren't named, such as most elements' outer s, or in no orbital, as between the atoms. Most metals' empty p shells aren't projected on, so their neighbours' counts and shares take in part of that weight.", "These states are calculated without spin–orbit coupling, which would split In 5p.", "The remaining notes are on the crystal's structure and ground state.", "r²SCAN can choose the wrong magnetic order, or give one to a crystal that really has none."], "caution": "The crystal's structure or ground state is in some doubt; see the notes after the results.", "values": {"filled_shells": {"In 5s": {"electrons_per_atom": 0.9, "centre_eV": -6.13, "lower_mark_eV": -12.9, "upper_mark_eV": -2.8}, "In 5p": {"electrons_per_atom": 1.6, "centre_eV": null, "lower_mark_eV": null, "upper_mark_eV": -1.5}, "Cr 3d": {"electrons_per_atom": 4.6, "centre_eV": -1.87, "lower_mark_eV": -4.6, "upper_mark_eV": -0.6}, "S 3p": {"electrons_per_atom": 4.9, "centre_eV": -2.33, "lower_mark_eV": -4.5, "upper_mark_eV": -0.6}}, "shares_within_0.3_eV_of_the_valence_band_top_percent": {"S 3p": 82, "Cr 3d": 15, "In 5p": 1, "the rest": 2}, "shares_within_0.3_eV_of_the_conduction_band_bottom_percent": {"Cr 3d": 57, "S 3p": 27, "In 5p": 1, "In 5s": 1, "the rest": 15}, "shares_of_the_highest_filled_state_percent": {"S 3p": 82, "Cr 3d": 15, "the rest": 2}, "shares_of_the_lowest_empty_state_percent": {"Cr 3d": 59, "S 3p": 23, "In 5p": 1, "the rest": 16}}, "structure": {"cell": {"a": 7.335, "b": 7.45, "c": 10.584}, "sites": [["Mg", "4e", 0, 0.25, 0.6246], ["In", "4a", 0, 0, 0], ["Cr", "4c", 0.25, 0.25, 0.25], ["S", "8h", 0, 0.0291, 0.2478], ["S", "8i", 0.2428, 0.25, 0.0199]], "relaxed_in": "r²SCAN", "starting_structure": "a calculated one from the Materials Project"}, "ground_state": {"method": "r²SCAN", "program": "our DFT code", "energy_above_hull_meV_per_atom": 24, "magnetic_order": "antiferromagnetic"}, "notes_on_the_results": {"notes": ["Part of In 5p lies far down, among the s bands, which pull its lower mark down to −12.7 eV, and can pull its centre too, which comes out at −6.52 eV, so neither is given as a value.", "The remaining notes are on the crystal's structure and ground state.", "Without a U, the gap in r²SCAN of a compound with moments on an open d shell can be several times too narrow."]}, "run_times": {"this_property": ["Our DFT code, r²SCAN single point with density of states (28 atoms, 48 k-points, 384-point k-mesh for the density of states, spin-polarised): 2.6 min on 16 vCPUs (AMD EPYC)."]}}